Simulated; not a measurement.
{"formula": "CeIrAlH2", "space_group": "P6_3/mmc", "property": "magnetic moments under pressure", "method": {"name": "r²SCAN, from cells of slightly less and more volume with the shape and atoms relaxed, at 0 K", "program": "dft", "known_error": "In our tests of r²SCAN on three strongly magnetic metals, the net moment's fall with pressure was within 12% of the measured one in two of them, but three times too small in YFe₂, and in 29 crystals whose d ln m/d ln V was 1 or more, another meta-GGA found no magnetic order in half, and typically differed by a factor of two in the rest."}, "notes": ["The values leave out spin–orbit coupling.", "The remaining notes are on the crystal's structure and ground state.", "r²SCAN leaves the 4f electron of trivalent Ce at the Fermi level, which can make an insulator a metal. A partly filled 4f shell has several states in r²SCAN, and a calculation can end in one that is up to 0.1 eV per atom above the lowest.", "r²SCAN can give a metal moments that are too large, or that the real one lacks, and can choose the wrong order."], "caution": "The crystal's structure or ground state is in some doubt; see the notes after the results.", "structure": {"cell": {"a": 4.392, "c": 8.348}, "sites": [["Ce", "2a", 0, 0, 0], ["Ir", "2c", "1/3", "2/3", 0.25], ["Al", "2d", "1/3", "2/3", 0.75], ["H", "4f", "1/3", "2/3", 0.0484]], "relaxed_in": "r²SCAN", "starting_structure": "a calculated one from the Open Quantum Materials Database"}, "values": {"log_moment_slope_with_log_volume": 0.7, "hydrostatic_bulk_modulus_GPa": 90.4}, "ground_state": {"method": "r²SCAN", "program": "dft", "energy_above_hull_meV_per_atom": 76, "magnetic_order": "antiferromagnetic", "kind_of_order_is_decided_in_this_method": false}, "notes_on_the_results": {"notes": ["With 2% less and more volume (steps of 0.02 in ln V), and the shape and atoms relaxed, in the same magnetic order, the pressure changes by +1.89 and −1.73 GPa, which is a bulk modulus of 90.4 GPa. Each 1% of volume changes a by 0.18% and c by 0.64%.", "The integral of the spin density's size, which is 0.21 μB per atom, changes by −1.45% when squeezed and by +1.36% when stretched, so d ln m/d ln V is 0.70.", "The remaining notes are on the crystal's structure and ground state.", "The magnetic order is undecided, since the states that were compared may fill their orbitals differently."]}, "run_times": {"this_property": ["r²SCAN relaxation in a fixed cell, 8 runs (20 atoms, 320 k-points, spin-polarised): from 65 s (1 step) to 3.5 min (6 steps) on 16 vCPUs (AMD EPYC), summing to 16 min."]}}